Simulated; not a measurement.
{"formula": "TlMnSbI6", "space_group": "P312", "property": "altermagnetism and spin splitting", "method": {"name": "r²SCAN+U+rVV10 (U = 1.7 eV on Mn)", "program": "dft", "known_error": "Its classing of a given order agreed with a second analysis for all 137 antiferromagnets in our tests, so it is as sure as the calculated order and structure."}, "notes": ["These values belong to the calculated collinear order, which may well not be the real one, and another order would have others.", "In the calculated order, spins are opposed in all of the Mn–Mn pairs at 7.40 Å and in none at 7.60 Å. The real crystal's pattern can be another.", "The values leave out spin–orbit coupling.", "The remaining notes are on the crystal's structure and ground state.", "In our tests on five chlorides and bromides, the gap in r²SCAN with a U was up to 1.5 eV too narrow.", "With spin–orbit coupling a gap in r²SCAN+U+rVV10 is usually too narrow, so it needn't be nearer the real one than the gap without.", "r²SCAN+U+rVV10 can choose the wrong magnetic order, or give one to a crystal that really has none."], "caution": "The crystal's structure or ground state is in some doubt; see the notes after the results.", "values": {"is_altermagnet": false, "largest_spin_moment_within_a_sphere_μB": 4.62}, "structure": {"cell": {"a": 7.602, "c": 7.402}, "sites": [["Tl", "1a", 0, 0, 0], ["Mn", "1d", "1/3", "2/3", 0.5], ["Sb", "1f", "2/3", "1/3", 0.5], ["I", "6l", 0.0112, 0.3716, 0.7328]], "relaxed_in": "r²SCAN+U+rVV10 (U = 1.7 eV on Mn)", "starting_structure": "a calculated one from the Alexandria database"}, "ground_state": {"method": "r²SCAN+U+rVV10", "program": "dft", "energy_above_hull_meV_per_atom": 41, "magnetic_order": "antiferromagnetic"}, "notes_on_the_results": {"notes": ["It isn't an altermagnet, since a translation takes one spin's atoms to the other's, which makes the two spins' bands the same at every k-point. None of the orders that were searched is one.", "The remaining notes are on the crystal's structure and ground state.", "The spins lie 7.4 Å or more apart and hardly couple, so they would be paramagnetic at all but the lowest temperatures.", "The ground state's band edges weren't searched for again with spin–orbit coupling, so its gap with that may be too wide."]}}